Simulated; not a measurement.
{"formula": "Y2MoO6", "space_group": "C2/c", "property": "core-level shift in X-ray photoemission", "of": {"line": "Mo 3d", "reference": "molybdenum, in space group 229"}, "method": {"name": "r²SCAN without spin–orbit coupling, with a core electron taken out of one atom in a supercell of 72 atoms, and the valence electrons relaxed (ΔSCF). Our own script subtracts the reference crystal's result", "program": "VASP 6.6.1, with our DFT code and pydefect 0.10.1 for a charged supercell's images", "known_error": "In our tests on 16 lines of oxides with a gap, 11 shifts were 0.4 to 1.5 eV above the measured ones, by 1.1 on average, and the others, which were Ti's and those of the narrow-gap Bi₂O₂Se, were up to 0.8 below them."}, "notes": ["The hole leaves the supercell charged. The screening part includes a correction of +0.49 eV for its periodic images, with the electrons' permittivity of 4.2 to 4.5 that our DFT code gives in r²SCAN.", "Counted from the valence band's top, as the known error's measurements of such crystals are too, a shift tells as much of that top as of the atom's charge. Counted from the Fermi level, as most spectra are, the line would lie higher by up to that top's real distance from the conduction band. The top is r²SCAN's, whose error differs between kinds of state, so a small shift between two crystals with unlike tops may be the functional's.", "A positive shift is a higher binding energy than the reference's. The initial-state part is from the level's depth in the ground state, and the screening part is positive where the hole is screened less well than in the reference. Satellites, vibrations and surfaces are left out.", "The level's depth is from the crystal's own cell, and the screening part from two runs of the supercell with the same settings, with the hole and without. There the hole's atom is a species of its own, and the others may have softer PAW files.", "The reference was calculated at its measured structure.", "The remaining notes are on the crystal's structure and ground state.", "The gap in r²SCAN is typically 20 to 30% too narrow, by our tests."], "values": {"binding_energy_from_the_valence_band_top_eV": 230.92, "binding_energy_shift_eV": 3.02, "initial_state_part_eV": 1.35, "screening_part_eV": 1.67, "counted_from": "the valence band's top", "reference_counted_from": "the Fermi level"}, "structure": {"cell": {"a": 16.382, "b": 11.033, "c": 5.353, "beta": 108.42}, "sites": [["Y", "4e", 0, 0.1076, 0.25], ["Y", "4e", 0, 0.6359, 0.25], ["Y", "8f", 0.1679, 0.1162, 0.8788], ["Mo", "8f", 0.1544, 0.3594, 0.4398], ["O", "8f", 0.0722, 0.2356, 0.5835], ["O", "8f", 0.08, 0.4683, 0.4872], ["O", "8f", 0.0917, 0.0187, 0.0784], ["O", "8f", 0.1061, 0.2799, 0.1339], ["O", "8f", 0.2279, 0.2963, 0.7411], ["O", "8f", 0.2354, 0.448, 0.3642]], "relaxed_in": "r²SCAN", "starting_structure": "a measured one from the Crystallography Open Database"}, "ground_state": {"method": "r²SCAN", "program": "our DFT code", "energy_above_hull_meV_per_atom": 0, "magnetic_order": "none"}, "run_times": {"this_property": ["Our DFT code, r²SCAN DFPT permittivity and Born charges with their ground state (36 atoms, 45 k-points, 45-point k-mesh for the density and further k-points of its own for the field's response): 26 s on 16 vCPUs (AMD EPYC).", "pydefect, image-charge correction: 1 s on 4 vCPUs (AMD EPYC).", "Its runs, timed or not, include those on its reference."]}}